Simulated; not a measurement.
{"formula": "Mg3HgSe4", "space_group": "Pmn2_1", "property": "point defect", "of": {"defect": "Al on Mg's site", "site": ["Mg", "2a", 0, 0.1674, 0]}, "method": {"name": "r²SCAN+rVV10 supercell at one k-point, searched from several starting structures in PBEsol, corrected for its size, and set against HSE06's band edges", "program": "VASP 6.6.1, with our DFT code for the band edges and the permittivity, and pydefect 0.10.1 for the correction", "known_error": "Twenty donors' levels were 0.15 eV from measured ones on average, but the seven deeper than 0.1 eV were 0.4 off and the worst 1.4; formation energies were 0.5 eV off for Schottky and Frenkel pairs, nearly all in halides, and a like calculation of neutral oxygen vacancies was 0.8 eV off."}, "notes": ["Only the nearest neighbours are listed, so longer bonds may be left out.", "The remaining notes are on the crystal's structure and ground state.", "The gap in r²SCAN+rVV10 is typically 20 to 30% too narrow, by our tests."], "caution": "Some of these results are doubtful; see the notes after them.", "structure": {"cell": {"a": 8.466, "b": 7.33, "c": 6.896}, "sites": [["Mg", "2a", 0, 0.1674, 0], ["Mg", "4b", 0.2496, 0.3337, 0.4996], ["Hg", "2a", 0, 0.833, 0.5028], ["Se", "2a", 0, 0.1767, 0.372], ["Se", "2a", 0, 0.8342, 0.8905], ["Se", "4b", 0.2425, 0.3378, 0.8718]], "relaxed_in": "r²SCAN+rVV10", "starting_structure": "a calculated one from the Alexandria database"}, "values": {"stable_charges": null, "transition_levels": null, "formation_energy_with_fermi_level_at_valence_band_top_eV": null, "formation_energy_with_fermi_level_in_mid_gap_eV": null}, "ground_state": {"method": "r²SCAN+rVV10", "program": "our DFT code", "energy_above_hull_meV_per_atom": 30, "magnetic_order": "none"}, "notes_on_the_results": {"notes": ["Charges from +1 to −1 were calculated, in a supercell of 48 atoms whose images lie 10.1 Å apart. There, at one mean-value k-point, away from Γ, VASP relaxed ten defect structures with PBEsol, and then, with r²SCAN+rVV10, the best at each charge that the defect held. A relaxation stops, often at its first step in the second functional, once it is predicted to gain under 4 meV more in the first or 8 meV in the second, and that gain is counted. One that runs out of steps may have up to 50 meV left. The size correction (after Kumagai and Oba) uses a static permittivity of 8.5 to 9.2 by axis. Of two sites it is on the one that is lowest at a charge of +1, by 0.01 eV in PBEsol. Its other charges were started only there, and on another site its levels may differ.", "The band edges are HSE06's, by our DFT code, 2.6 eV apart. Aligned by the mean electrostatic potential, HSE06's valence-band top lies 0.31 eV below r²SCAN+rVV10's, and its conduction-band bottom 0.17 eV above r²SCAN+rVV10's, whose gap is 2.09 eV with the supercell's settings. These values leave out spin–orbit coupling, which narrows the ground state's gap by 0.10 eV. Unless it is said below, a deep level stays put while those edges move, so its depth changes by that edge's shift.", "The defect's levels aren't settled, since at a charge of −1 the whole cell rearranged. Started from the same rearrangement, the perfect supercell gains nothing that matters in PBEsol, so the rearrangement is the defect's own, and reaches too far for this cell.", "The study goes on without counting those runs of the defect, so none of the numbers below is settled. As the Fermi level rises through the gap, the defect's charge goes from +1 to 0. (+1/0) lies 2.48 eV above the valence-band top and 0.09 eV below the conduction-band bottom: its electron traps itself on a single Hg (one with 4 Se neighbours). That comes from the closed shell's own orbital, counted from the band edge, which avoids the self-interaction that spreads such a carrier. This level moves with that edge, so HSE06's shift is no part of its depth. In our tests an electron that spreads this far over its neighbours came out up to 1 eV deeper than in HSE06, where that charge often wasn't stable.", "At a charge of +1, it has 4 Se at 2.42 Å, where Mg had 4 Se at 2.56 Å. At a charge of 0 the defect has the trapped electron. 42% of its orbital is on one Hg, with 46% in all on four Se nearby. The Hg's 4 bonds to Se, of 2.66 to 2.78 Å, lengthen by 0.18 Å.", "Formation energy, not settled: −0.15 eV with the Fermi level in mid-gap (−1.43 eV at the valence-band top and 1.04 eV at the conduction-band bottom), under the conditions of growth that favour the defect most, with chemical potentials, counted from the elements at 0 K, of −1.83 eV for Al and −2.44 eV for Mg, in equilibrium with elemental Hg, solid HgSe from the Materials Project, solid MgSe from the Materials Project and solid HgAl₂Se₄ from the Materials Project. Where the energy is below zero, the defect would form until it had moved the Fermi level. These energies put the crystal 30 meV per atom above its competing phases of other formulas, which is within the functional's error, so it is taken as level with them, which narrows the chemical potentials' range or fixes them.", "At a charge of −1 at least one starting structure didn't settle, or rearranged the whole cell, and is left out.", "These further numbers aren't settled. A state at a charge of −1 isn't counted, since the whole cell rearranged. If it is counted, then by r²SCAN+rVV10's own states, at +1 and −1, without the trapped one, (+1/−1) lies 0.03 eV below the conduction-band bottom. The distortion that traps the electron costs 0.54 eV, so that its light would peak at 1.93 eV."]}, "run_times": {"this_property": ["Our DFT code, r²SCAN single point, 2 runs (16 atoms): 12 s (24 k-points) and 42 s (96 k-points) on 4 vCPUs (AMD EPYC).", "Our DFT code, r²SCAN single point with band energies (16 atoms, 24 k-points, bands at 54 k-points): 20 s on 16 vCPUs (AMD EPYC).", "Our DFT code, r²SCAN single point with band energies, 2 runs (16 atoms): 24 s (24 k-points, bands at 9 k-points) and 34 s (54 k-points, bands at 4 k-points) on 4 vCPUs (AMD EPYC).", "Our DFT code, HSE06 single point with band energies (16 atoms, 36 k-points, bands at 1 k-point): 3.1 min on 16 vCPUs (AMD EPYC).", "Our DFT code, r²SCAN DFPT Γ-point phonons, permittivity and Born charges with their ground state (16 atoms, 36 k-points, further k-points of its own for the field's response): 2.1 min on 16 vCPUs (AMD EPYC).", "pydefect, finite-size charge corrections, 18 runs: 2 to 4 s each on 4 vCPUs, summing to 54 s.", "Its runs, timed or not, include those on the perfect crystal, and any on an element, but not those behind its hull of competing phases."]}}